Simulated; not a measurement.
{"formula": "Rb2MgCdBi2", "space_group": "P-4m2", "property": "refractive index and optical absorption", "method": {"name": "r²SCAN+rVV10 by independent particles, moved to HSE06's gap, without excitons, local fields, phonons or spin–orbit coupling", "program": "dft", "known_error": "In our test on PbTe, whose gap spin–orbit coupling nearly closes, this method falsely made it a solar cell of 28% efficiency."}, "notes": ["If p, d or f levels of Bi form a band edge, spin–orbit coupling mixes them, which can shrink the spread between polarisations.", "The remaining notes are on the crystal's structure and ground state.", "Without spin–orbit coupling, the gap in r²SCAN+rVV10 of a compound of Pb, Bi or Po can be far wider than the real one, as it is in PbTe and Bi₂Te₃.", "With spin–orbit coupling a gap in r²SCAN+rVV10 is usually too narrow, so it needn't be nearer the real one than the gap without."], "caution": "Some of these results are doubtful; see the notes after them.", "structure": {"cell": {"a": 4.936, "c": 8.66}, "sites": [["Rb", "2g", 0, 0.5, 0.347], ["Mg", "1a", 0, 0, 0], ["Cd", "1b", 0.5, 0.5, 0], ["Bi", "2g", 0, 0.5, 0.7993]], "relaxed_in": "r²SCAN+rVV10", "starting_structure": "a calculated one from the Open Quantum Materials Database"}, "values": {"refractive_index_at_long_wavelengths": 3.29, "electronic_permittivity": 10.9, "refractive_index_at_589_nm": 3.95, "refractive_index_at_589_nm_by_polarisation": {"across c": 4.09, "along c": 3.67}, "birefringence_at_long_wavelengths": 0.396, "birefringence_at_589_nm": 0.418, "abbe_number": null, "onset_of_direct_absorption_at_1_per_μm_eV": 0.51, "onset_above_band_gap_eV": 0.11, "onset_of_direct_absorption_at_10_per_μm_eV": 1.98, "direct_absorption_at_589_nm_per_μm": 19, "efficiency_of_an_ideal_solar_cell_0.5_μm_thick_by_direct_absorption_percent": 9.2}, "ground_state": {"method": "r²SCAN+rVV10", "program": "dft", "energy_above_hull_meV_per_atom": 0, "magnetic_order": "none"}, "notes_on_the_results": {"notes": ["Spin–orbit coupling takes much of HSE06's gap, so this spectrum, which lacks it, may be far from the real one.", "Every transition is moved up by 0.16 eV, which makes the least direct gap 0.46 eV, as in HSE06. The band gap in HSE06 is 0.40 eV, and without phonons nothing is absorbed between the two.", "The transition across r²SCAN+rVV10's least direct gap, at Γ, is allowed: its Kane energy 2|p|²/m is 4.08 eV, as a mean over polarisations (6.1 across c and 0.00 along c). That is summed over the 2 transitions within about 0.03 eV of the lowest.", "Some polarisation reaches 1 per μm at 0.49 eV, and at 1.10 eV all of them do, a spread of 0.62 eV. By axis, it is first reached at 0.49 eV across c and 1.10 eV along c.", "Up to 7 eV, the mean ε₂, smoothed by 0.1 eV, has peaks of 15 at 2.8 eV and 15 at 3.5 eV.", "Light of 589 nm lies above the direct gap, so the index there is the real part of a complex one, which we haven't tested and which can change fast with the wavelength. The mean index rises by 0.2001 from 656 to 486 nm, for an Abbe number of 14.7, which doesn't count, since the crystal absorbs at or near those wavelengths.", "Sunlight (AM1.5G) offers 66.9 mA/cm² above the band gap of 0.40 eV, of which a film 500 nm thick on a mirror, with no reflection at its front, absorbs 62.8 by direct transitions. With only the radiative loss of a perfect absorber with that gap, a film's efficiency would be 9.2%.", "Spin–orbit coupling, which is left out, leaves little or no band gap, and may move the onsets too. A solar cell's efficiency could be far from this one.", "The onsets share the error of HSE06's gap. In our tests on 27 semiconductors to which it gave under 1 eV, HSE06 missed the measured gap by 0.2 eV on average."]}, "run_times": {"this_property": ["HSE06 single point (6 atoms, 64 k-points): 21 s on 16 vCPUs (Intel Xeon).", "HSE06 single point with band energies (6 atoms, 64 k-points, bands at 3 k-points): 40 s on 16 vCPUs (Intel Xeon).", "r²SCAN+rVV10 single point with independent-particle optics (6 atoms, 150 k-points, 75-point k-mesh for the optics, 76 bands, k·p interpolation between the k-points): 60 s on 4 vCPUs (Intel Xeon).", "r²SCAN+rVV10 single point with independent-particle optics (6 atoms, 150 k-points, 1 k-point for the optics, 9 empty bands): 33 s on 4 vCPUs (Intel Xeon).", "Together these used 22 vCPU-minutes."]}}